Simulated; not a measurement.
{"formula": "TmBi2O4Br", "space_group": "P4/mmm", "property": "orbital make-up of the electronic states", "method": {"name": "r²SCAN, with Löwdin's projections of the states", "program": "our DFT code", "known_error": "In our tests on 61 crystals, our DFT code and VASP agreed within 0.05 eV on a centre and 1 point on a share nine times in ten, but another choice of orbitals often changes a share by 10 to 60% of itself, and typically moves a centre by 0.1 eV, or by 0.3 for an early metal's d and 0.7 for a metal's p."}, "notes": ["Our DFT code projects the states on free atoms' orbitals, made orthogonal by Löwdin's method, and our own script averages over energy, so counts and shares are approximate.", "A shell's centre is the mean energy of the middle 80% of its filled states, over all its element's atoms, and its marks are the means around their 10% and 90% points. Its count includes its share of the bonds, so a formally empty shell has one too.", "What a shell has below the lowest energy that is counted, as in the 2s bands of N, O and F, is left out, so its count can be short.", "Energies are from the valence-band top, and states are counted down to −12 eV, or −17 for Bi 6s. A shell may have gaps between its marks, so its centre is a mean and needn't be a level. Weight in a distant band can pull a mark far out, and the centre too.", "The shares of the highest filled and the lowest empty state are means over any states that are degenerate with them. Those within 0.3 eV can differ, since a flatter band nearby can outweigh that state.", "The rest of the states lies in shells that aren't named, such as most elements' outer s, or in no orbital, as between the atoms. Most metals' empty p shells aren't projected on, so their neighbours' counts and shares take in part of that weight.", "The d shell of Tm is wide enough to take in part of the neighbours' states, so its weight in the filled states can be too high.", "These states are calculated without spin–orbit coupling, which would split Bi 6p and Br 4p.", "The remaining notes are on the crystal's structure and ground state.", "Tm is calculated as trivalent, with its 4f electrons held in the core, so their moment and levels are left out. Its PAW file is pslibrary's, regenerated with an added f projector that was set by agreement with VASP.", "Tm's empty 4f level may really lie below the conduction band, and narrow the gap.", "The gap in r²SCAN is typically 20 to 30% too narrow, by our tests.", "With spin–orbit coupling a gap in r²SCAN is usually too narrow, so it needn't be nearer the real one than the gap without.", "The ground state's values with spin–orbit coupling are our DFT code's without it, plus the changes that VASP finds in r²SCAN, since our DFT code can't add it with our PAW files that hold 4f electrons in the core."], "caution": "The crystal's structure or ground state is in some doubt; see the notes after the results.", "values": {"filled_shells": {"Tm 5d": {"electrons_per_atom": 1.1, "centre_eV": -3.18, "lower_mark_eV": -5.2, "upper_mark_eV": -1.3}, "Bi 6s": {"electrons_per_atom": 1.7, "centre_eV": -8.33, "lower_mark_eV": -10.1, "upper_mark_eV": -1.3}, "Bi 6p": {"electrons_per_atom": 1.4, "centre_eV": -3.55, "lower_mark_eV": -4.8, "upper_mark_eV": -1.4}, "O 2p": {"electrons_per_atom": 5.0, "centre_eV": -2.53, "lower_mark_eV": -5.1, "upper_mark_eV": -0.9}, "Br 4p": {"electrons_per_atom": 5.5, "centre_eV": -1.81, "lower_mark_eV": -3.6, "upper_mark_eV": -0.9}}, "shares_within_0.3_eV_of_the_valence_band_top_percent": {"O 2p": 55, "Br 4p": 23, "Bi 6s": 13, "Bi 6p": 7, "Tm 5d": 1, "the rest": 1}, "shares_within_0.3_eV_of_the_conduction_band_bottom_percent": {"Bi 6p": 74, "Bi 6s": 4, "Tm 5d": 3, "O 2p": 3, "Br 4p": 2, "the rest": 16}, "shares_of_the_highest_filled_state_percent": {"O 2p": 52, "Br 4p": 24, "Bi 6s": 15, "Bi 6p": 8, "Tm 5d": 1, "the rest": 1}, "shares_of_the_lowest_empty_state_percent": {"Bi 6p": 77, "Bi 6s": 3, "Tm 5d": 3, "the rest": 17}}, "structure": {"cell": {"a": 3.848, "c": 9.235}, "sites": [["Tm", "1a", 0, 0, 0], ["Bi", "2h", 0.5, 0.5, 0.2661], ["O", "4i", 0, 0.5, 0.1452], ["Br", "1b", 0, 0, 0.5]], "relaxed_in": "r²SCAN", "starting_structure": "a measured one from the Crystallography Open Database"}, "ground_state": {"method": "r²SCAN", "program": "our DFT code", "energy_above_hull_meV_per_atom": 0, "magnetic_order_without_4f_moments": "none"}, "notes_on_the_results": {"notes": ["The remaining notes are on the crystal's structure and ground state.", "The ground state's band edges weren't searched for again with spin–orbit coupling, so its gap with that may be too wide."]}, "run_times": {"this_property": ["Our DFT code, r²SCAN single point with density of states (8 atoms, 147 k-points, 1,350-point k-mesh for the density of states): 10 s on 16 vCPUs (AMD EPYC)."]}}